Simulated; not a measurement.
{"formula": "MgFe6Ga6", "space_group": "Immm", "property": "magnetic ground state among collinear orders", "method": {"name": "r²SCAN", "program": "dft", "known_error": "On metals of V to Ni other than oxides and halides in our tests, it told rightly whether a magnet has a net moment or is an antiferromagnet in 82 of 96, made strong magnets' net moments 14% too large on average, and gave moments to 13 of 22 that have no magnetic order. Its competing phases and elements may have used any of our builds. Put on one zero, their energies agreed within 0.13 meV per atom in nine of ten, but about one magnetic run in fifty ended in another state."}, "notes": ["The moments are spins alone, and a site's is that within a sphere whose radius is about 0.4 of its atom's shortest bond.", "A label such as Fe1 counts that element's sites, in the structure's order.", "Plain r²SCAN's moments in the antiferromagnetic metals that we tested were about right where the measured ones are large, but 1 to 2 μB too high where those are about 2 μB or less. Plain r²SCAN also gives moments, small or large, to many metals that have no magnetic order."], "caution": "Some of these results are doubtful; see the notes after them.", "values": {"magnetic_order": "antiferromagnetic", "kind_of_order_is_decided_in_this_method": true, "net_moment_μB_per_formula_unit": 0.0, "site_moments_μB": {"Fe1": [2.44, -2.44], "Fe2": [2.41, -2.41], "Ga1": [0.12, -0.12]}, "list_of_orders": [{"order": "the ground state's order (spins opposed in none of the Fe1–Fe2 pairs at 2.49 Å, all of the Fe1–Fe1 pairs at 4.16 Å and all of the Fe2–Fe2 pairs at 4.23 Å)", "energy_meV_per_magnetic_atom": -10.9}, {"order": "parallel spins", "energy_meV_per_magnetic_atom": 0}, {"order": "spins opposed in half of the Fe1–Fe2 pairs at 2.49 Å, all of the Fe1–Fe1 pairs at 4.16 Å and all of the Fe2–Fe2 pairs at 4.23 Å", "energy_meV_per_magnetic_atom": 95}, {"order": "spins opposed in all of the Fe1–Fe2 pairs at 2.49 Å, all of the Fe1–Fe1 pairs at 4.16 Å and all of the Fe2–Fe2 pairs at 4.23 Å", "energy_meV_per_magnetic_atom": 242}]}, "structure": {"cell": {"a": 4.992, "b": 8.463, "c": 8.614}, "sites": [["Mg", "2a", 0, 0, 0], ["Fe", "4h", 0, 0.254, 0.5], ["Fe", "8k", 0.25, 0.25, 0.25], ["Ga", "4g", 0, 0.3148, 0], ["Ga", "4i", 0, 0, 0.3401], ["Ga", "4j", 0.5, 0, 0.1763]], "relaxed_in": "r²SCAN", "starting_structure": "a calculated one, made by putting other elements into a structure from the Materials Project or the Crystallography Open Database and relaxing it with the learned potential PET-OMat"}, "ground_state": {"method": "r²SCAN", "program": "dft", "energy_above_hull_meV_per_atom": 0}, "notes_on_the_results": {"notes": ["By their coarse meshes of k-points, the list's energies can be several meV off.", "Spins are parallel out to 2.50 Å, and opposed in all of the Fe1–Fe1 pairs at 4.16 Å and in all of the Fe2–Fe2 pairs at 4.23 Å. The spins form alternating (010) layers, 4.2 Å apart.", "This is the lowest state found from 19 collinear starts. The list's distances and energies, per Fe, are from rougher runs with fewer k-points, on the structure relaxed from parallel spins. With the two compared states relaxed and with the full k-points, this state lies 11.4 meV per Fe below parallel spins. The list leaves out further states, from +125 up."]}}